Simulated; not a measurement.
{"formula": "LaNiAl6", "space_group": "P4/mmm", "property": "plasma frequency and Fermi velocity", "method": {"name": "r²SCAN", "program": "The DFT code and BoltzTraP2 26.3.1", "known_error": "In our tests on 28 metals, its plasma frequencies missed the measured ones by 13% in the median and were mostly too high, most of all in the magnets Fe and FeSn, at 1.7 and 2.6 times the measured."}, "notes": ["BoltzTraP2 interpolated the bands from 864 irreducible k-points. The sums over the Fermi surface are at 300 K, without spin–orbit coupling. The plasma frequency is Drude's, unscreened. All electrons are taken to have one mean free path λ, which isn't calculated. Correlations that make electrons heavier are left out."], "values": {"plasma_frequency_eV": 4.21, "rms_fermi_velocity_1e5_m_per_s": 7.83, "resistivity_times_mean_free_path_1e-16_ohm_m2": 23.2, "lowest_plasma_frequency_eV": 3.59, "highest_plasma_frequency_eV": 4.49, "resistivity_times_mean_free_path_along_best_axis_1e-16_ohm_m2": 21.6, "resistivity_times_mean_free_path_along_worst_axis_1e-16_ohm_m2": 27.2}, "structure": {"cell": {"a": 4.227, "c": 8.319}, "sites": [["La", "1a", 0, 0, 0], ["Ni", "1b", 0, 0, 0.5], ["Al", "2h", 0.5, 0.5, 0.151], ["Al", "4i", 0, 0.5, 0.3421]], "relaxed_in": "r²SCAN", "starting_structure": "a calculated one from the Alexandria database"}, "ground_state": {"method": "r²SCAN", "program": "dft", "energy_above_hull_meV_per_atom": 0, "magnetic_order": "none"}, "notes_on_the_results": {"notes": ["The plasma frequency is 4.49 eV in the ab plane and 3.59 along c, with a root mean square of 4.21. On their own k-mesh, these sums have 0.21 states per eV and atom at the Fermi level.", "The resistivity times λ is 21.6 × 10⁻¹⁶ Ω m² in the ab plane and 27.2 along c, with a harmonic mean of 23.2."]}, "run_times": {"this_property": ["r²SCAN single point with band energies, 2 runs (8 atoms, 294 k-points): 9 s (bands at 60 k-points) and 17 s (bands at 140 k-points) on 4 vCPUs (AMD EPYC).", "r²SCAN single point with band energies, 5 runs (8 atoms, 294 k-points): from 8 s (bands at 354 k-points) to 14 s (bands at 864 k-points) on 16 vCPUs (AMD EPYC), summing to 52 s.", "BoltzTraP2, band interpolation and Boltzmann transport, 4 runs (8 atoms, 4 bands): from 7 s (60 irreducible k-points) to 12 s (864 irreducible k-points) on 4 vCPUs (AMD EPYC), summing to 34 s.", "Together these used 18 vCPU-minutes."]}}